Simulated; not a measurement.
{"material": "amorphous AlSmO₃ on 4H-SiC", "family": "amorphous insulators on GaN and silicon carbide", "design": {"channel": "4H-SiC", "host": "Al", "guest": "Sm", "share": 0.5, "nitrogen": 0}, "what": "one periodic stack of amorphous AlSmO₃ and 4H-SiC(0001), with two interfaces", "formula": "Al20Sm20C120H24O72Si120", "method": "Quenched from the melt with the learned potential PET-MAD, and partly relaxed in r²SCAN (our DFT code) with the channel's inner planes held. The barriers use this stack's line-up, HSE06 edges for the channel, and dielectric-dependent PBE0 edges for the vibrating glass. The channel is two mirrored halves, whose backs are capped with hydrogen and face each other across a gap.", "check_against_measurements": {"summary": "Barriers for holes were compared with 18 photoemission values from three groups, mostly of simple oxides on GaN. A change of insulator within one group's values was 0.63 eV off, against 1.03 eV for predicting no change, but among the metal oxides alone it was hardly better than predicting no change. Barriers for electrons failed the same check (1.6 eV off, no better than no change), and oxynitrides, the interface's own dipole and the other properties are unchecked.", "properties": {"barrier for holes": {"bar": "missed, with an error in a change of 0.63 eV, where 0.5 was allowed and predicting no change gives 1.03", "least_change_taken_as_resolved": "0.65 eV"}}, "failed": {"barrier for electrons": "an error in a change of 1.63 eV, against a bar of 0.50 and 1.60 for predicting no change"}}, "known_limit": "Against 12 measured cases on GaN and SiC, ten of this method's conduction edges were within about 0.8 eV, as often high as low. MgO's was about 3 eV too low, and that of an oxide of Al and Ti 1.5 eV too high. So a change in the barrier for electrons between insulators was no better than predicting none. Where our DFT code holds a lanthanide's 4f shell in the core, it uses pslibrary's PAW files with an added f projector. That projector was set by agreement with VASP, so a repeat in VASP isn't wholly independent.", "caveats": ["The learned potential treated Sm as Y. DFT has Sm with its 4f shell in the core, so the edges leave out any 4f levels.", "By our own rule, a cell is partly crystallised if its cations' strongest Bragg peak is over half a perfect crystal's. Glassy ones have 0.15 to 0.4 of it, and some lie between.", "The hybrid's gaps of these glasses can miss those of real films by about 2 eV either way. Silica's is 9.9 eV against a measured 8.9 (Afanas'ev and Stesmans, 2000), and MgO's barriers on GaN are 2.3 eV for holes and 0.1 for electrons, against a measured 1.2 and 2.8 (Supardan and colleagues, 2019)."], "against_photoemission": "This very pair wasn't compared. In the check's Al₂O₃ on 4H-SiC, the insulator's conduction edge over the channel's valence edge is 0.82 eV below one group's measured value, and the barrier for holes is 0.71 eV above one group's measured value. In the check's Al₂Hf₂O₇ on 4H-SiC, the insulator's conduction edge over the channel's valence edge is 0.24 eV below one group's measured value, and the barrier for holes is 1.01 eV above one group's measured value. This design may miss by another amount.", "quench_ps": 13.8, "partly_crystallised": false, "strongest_bragg_peak_of_the_cations": 0.216, "barriers_ev": {"electrons": 0.739, "holes": 2.352}, "r2scan_gap_at_one_k_point_ev": 2.775, "largest_force_left_ev_angstrom": 0.237, "structure_from_learned_potential": {"lattice_angstrom": [[9.228, 5.328, 0.0], [-9.228, 5.328, 0.0], [0.0, 0.0, 45.469]], "sites_fractional": [["Si", 0.9967, 0.5052, 0.6009], ["Si", 0.1644, 0.8312, 0.6039], ["Si", 0.9954, 0.9966, 0.6025], ["Si", 0.1669, 0.33, 0.6021], ["Si", 0.3353, 0.6687, 0.6028], ["Si", 0.3309, 0.1654, 0.6039], ["Si", 0.4964, 0.5011, 0.6033], ["Si", 0.6639, 0.8343, 0.6025], ["Si", 0.5027, 0.0051, 0.6043], ["Si", 0.6679, 0.3323, 0.6026], ["Si", 0.8307, 0.6688, 0.6017], ["Si", 0.8303, 0.1679, 0.6048], ["C", 0.168, 0.6683, 0.589], ["C", 0.3325, 0.9985, 0.5904], ["C", 0.1637, 0.1626, 0.5887], ["C", 0.3319, 0.5005, 0.5889], ["C", 0.4999, 0.8369, 0.5893], ["C", 0.4993, 0.3341, 0.5903], ["C", 0.6638, 0.6674, 0.5888], ["C", 0.8311, 0.0016, 0.5898], ["C", 0.6667, 0.1668, 0.5889], ["C", 0.8296, 0.5018, 0.5882], ["C", 0.9997, 0.8326, 0.5889], ["C", 0.998, 0.3346, 0.5901], ["Si", 0.1673, 0.6673, 0.5473], ["Si", 0.3331, 0.9995, 0.5481], ["Si", 0.1661, 0.1656, 0.5474], ["Si", 0.3332, 0.5001, 0.5474], ["Si", 0.5001, 0.8344, 0.5475], ["Si", 0.4997, 0.3335, 0.5479], ["Si", 0.666, 0.6666, 0.5472], ["Si", 0.8328, 0.0007, 0.5477], ["Si", 0.6666, 0.1662, 0.5475], ["Si", 0.8322, 0.5002, 0.5469], ["Si", 0.0005, 0.8334, 0.5473], ["Si", 0.9993, 0.3332, 0.5478], ["C", 0.1667, 0.5, 0.5336], ["C", 0.3333, 0.8333, 0.5336], ["C", 0.1667, 1.0, 0.5336], ["C", 0.3333, 0.3333, 0.5336], ["C", 0.5, 0.6667, 0.5336], ["C", 0.5, 0.1667, 0.5336], ["C", 0.6667, 0.5, 0.5336], ["C", 0.8333, 0.8333, 0.5336], ["C", 0.6667, 1.0, 0.5336], ["C", 0.8333, 0.3333, 0.5336], ["C", 0.0, 0.6667, 0.5336], ["C", 0.0, 0.1667, 0.5336], ["Si", 0.1667, 0.5, 0.492], ["Si", 0.3333, 0.8333, 0.492], ["Si", 0.1667, 1.0, 0.492], ["Si", 0.3333, 0.3333, 0.492], ["Si", 0.5, 0.6667, 0.492], ["Si", 0.5, 0.1667, 0.492], ["Si", 0.6667, 0.5, 0.492], ["Si", 0.8333, 0.8333, 0.492], ["Si", 0.6667, 1.0, 0.492], ["Si", 0.8333, 0.3333, 0.492], ["Si", 0.0, 0.6667, 0.492], ["Si", 0.0, 0.1667, 0.492], ["C", 0.1667, 0.6667, 0.4781], ["C", 0.3333, 0.0, 0.4781], ["C", 0.1667, 0.1667, 0.4781], ["C", 0.3333, 0.5, 0.4781], ["C", 0.5, 0.8333, 0.4781], ["C", 0.5, 0.3333, 0.4781], ["C", 0.6667, 0.6667, 0.4781], ["C", 0.8333, 0.0, 0.4781], ["C", 0.6667, 0.1667, 0.4781], ["C", 0.8333, 0.5, 0.4781], ["C", 0.0, 0.8333, 0.4781], ["C", 0.0, 0.3333, 0.4781], ["Si", 0.1667, 0.6667, 0.4366], ["Si", 0.3333, 0.0, 0.4366], ["Si", 0.1667, 0.1667, 0.4366], ["Si", 0.3333, 0.5, 0.4366], ["Si", 0.5, 0.8333, 0.4366], ["Si", 0.5, 0.3333, 0.4366], ["Si", 0.6667, 0.6667, 0.4366], ["Si", 0.8333, 0.0, 0.4366], ["Si", 0.6667, 0.1667, 0.4366], ["Si", 0.8333, 0.5, 0.4366], ["Si", 0.0, 0.8333, 0.4366], ["Si", 0.0, 0.3333, 0.4366], ["C", 1.0, 0.5, 0.4229], ["C", 0.1667, 0.8333, 0.4229], ["C", 0.0, 0.0, 0.4229], ["C", 0.1667, 0.3333, 0.4229], ["C", 0.3333, 0.6667, 0.4229], ["C", 0.3333, 0.1667, 0.4229], ["C", 0.5, 0.5, 0.4229], ["C", 0.6667, 0.8333, 0.4229], ["C", 0.5, 1.0, 0.4229], ["C", 0.6667, 0.3333, 0.4229], ["C", 0.8333, 0.6667, 0.4229], ["C", 0.8333, 0.1667, 0.4229], ["Si", 1.0, 0.5, 0.3812], ["Si", 0.1667, 0.8333, 0.3812], ["Si", 0.0, 0.0, 0.3812], ["Si", 0.1667, 0.3333, 0.3812], ["Si", 0.3333, 0.6667, 0.3812], ["Si", 0.3333, 0.1667, 0.3812], ["Si", 0.5, 0.5, 0.3812], ["Si", 0.6667, 0.8333, 0.3812], ["Si", 0.5, 1.0, 0.3812], ["Si", 0.6667, 0.3333, 0.3812], ["Si", 0.8333, 0.6667, 0.3812], ["Si", 0.8333, 0.1667, 0.3812], ["C", 0.1667, 0.6667, 0.3673], ["C", 0.3333, 0.0, 0.3673], ["C", 0.1667, 0.1667, 0.3673], ["C", 0.3333, 0.5, 0.3673], ["C", 0.5, 0.8333, 0.3673], ["C", 0.5, 0.3333, 0.3673], ["C", 0.6667, 0.6667, 0.3673], ["C", 0.8333, 0.0, 0.3673], ["C", 0.6667, 0.1667, 0.3673], ["C", 0.8333, 0.5, 0.3673], ["C", 0.0, 0.8333, 0.3673], ["C", 0.0, 0.3333, 0.3673], ["H", 0.1667, 0.6667, 0.3438], ["H", 0.3333, 0.0, 0.3438], ["H", 0.1667, 0.1667, 0.3438], ["H", 0.3333, 0.5, 0.3438], ["H", 0.5, 0.8333, 0.3438], ["H", 0.5, 0.3333, 0.3438], ["H", 0.6667, 0.6667, 0.3438], ["H", 0.8333, 0.0, 0.3438], ["H", 0.6667, 0.1667, 0.3438], ["H", 0.8333, 0.5, 0.3438], ["H", 0.0, 0.8333, 0.3438], ["H", 0.0, 0.3333, 0.3438], ["Si", 0.0014, 0.5058, 0.0018], ["Si", 0.1624, 0.8354, 0.0006], ["Si", 0.9975, 0.0014, 0.0005], ["Si", 0.1657, 0.338, 0.0017], ["Si", 0.3295, 0.6672, 0.0013], ["Si", 0.332, 0.1679, 0.9999], ["Si", 0.4979, 0.5028, 0.9986], ["Si", 0.6674, 0.8354, 0.9987], ["Si", 0.4976, 0.0019, 0.9989], ["Si", 0.6693, 0.3345, 0.9991], ["Si", 0.8272, 0.6674, 0.9975], ["Si", 0.8344, 0.1725, 0.0006], ["C", 0.1656, 0.6703, 0.0151], ["C", 0.3316, 0.002, 0.0135], ["C", 0.1654, 0.1674, 0.014], ["C", 0.3332, 0.5028, 0.0143], ["C", 0.5002, 0.8352, 0.0126], ["C", 0.5008, 0.3348, 0.0122], ["C", 0.6642, 0.669, 0.0133], ["C", 0.8321, 0.0026, 0.0132], ["C", 0.6647, 0.1673, 0.0138], ["C", 0.8323, 0.5028, 0.0132], ["C", 0.9949, 0.8342, 0.0133], ["C", 0.9998, 0.3383, 0.015], ["Si", 0.1664, 0.6671, 0.056], ["Si", 0.3333, 0.0006, 0.0552], ["Si", 0.1665, 0.1662, 0.0555], ["Si", 0.3338, 0.5008, 0.0555], ["Si", 0.5006, 0.8337, 0.0549], ["Si", 0.5005, 0.3336, 0.0547], ["Si", 0.6662, 0.6672, 0.0548], ["Si", 0.8329, 1.0, 0.0552], ["Si", 0.666, 0.1668, 0.0552], ["Si", 0.8327, 0.5005, 0.0551], ["Si", 0.9986, 0.8332, 0.0551], ["Si", 0.9999, 0.3344, 0.056], ["C", 0.1667, 0.5, 0.0691], ["C", 0.3333, 0.8333, 0.0691], ["C", 0.1667, 1.0, 0.0691], ["C", 0.3333, 0.3333, 0.0691], ["C", 0.5, 0.6667, 0.0691], ["C", 0.5, 0.1667, 0.0691], ["C", 0.6667, 0.5, 0.0691], ["C", 0.8333, 0.8333, 0.0691], ["C", 0.6667, 1.0, 0.0691], ["C", 0.8333, 0.3333, 0.0691], ["C", 0.0, 0.6667, 0.0691], ["C", 0.0, 0.1667, 0.0691], ["Si", 0.1667, 0.5, 0.1108], ["Si", 0.3333, 0.8333, 0.1108], ["Si", 0.1667, 1.0, 0.1108], ["Si", 0.3333, 0.3333, 0.1108], ["Si", 0.5, 0.6667, 0.1108], ["Si", 0.5, 0.1667, 0.1108], ["Si", 0.6667, 0.5, 0.1108], ["Si", 0.8333, 0.8333, 0.1108], ["Si", 0.6667, 1.0, 0.1108], ["Si", 0.8333, 0.3333, 0.1108], ["Si", 0.0, 0.6667, 0.1108], ["Si", 0.0, 0.1667, 0.1108], ["C", 0.1667, 0.6667, 0.1246], ["C", 0.3333, 0.0, 0.1246], ["C", 0.1667, 0.1667, 0.1246], ["C", 0.3333, 0.5, 0.1246], ["C", 0.5, 0.8333, 0.1246], ["C", 0.5, 0.3333, 0.1246], ["C", 0.6667, 0.6667, 0.1246], ["C", 0.8333, 0.0, 0.1246], ["C", 0.6667, 0.1667, 0.1246], ["C", 0.8333, 0.5, 0.1246], ["C", 0.0, 0.8333, 0.1246], ["C", 0.0, 0.3333, 0.1246], ["Si", 0.1667, 0.6667, 0.1661], ["Si", 0.3333, 0.0, 0.1661], ["Si", 0.1667, 0.1667, 0.1661], ["Si", 0.3333, 0.5, 0.1661], ["Si", 0.5, 0.8333, 0.1661], ["Si", 0.5, 0.3333, 0.1661], ["Si", 0.6667, 0.6667, 0.1661], ["Si", 0.8333, 0.0, 0.1661], ["Si", 0.6667, 0.1667, 0.1661], ["Si", 0.8333, 0.5, 0.1661], ["Si", 0.0, 0.8333, 0.1661], ["Si", 0.0, 0.3333, 0.1661], ["C", 1.0, 0.5, 0.1799], ["C", 0.1667, 0.8333, 0.1799], ["C", 0.0, 0.0, 0.1799], ["C", 0.1667, 0.3333, 0.1799], ["C", 0.3333, 0.6667, 0.1799], ["C", 0.3333, 0.1667, 0.1799], ["C", 0.5, 0.5, 0.1799], ["C", 0.6667, 0.8333, 0.1799], ["C", 0.5, 1.0, 0.1799], ["C", 0.6667, 0.3333, 0.1799], ["C", 0.8333, 0.6667, 0.1799], ["C", 0.8333, 0.1667, 0.1799], ["Si", 1.0, 0.5, 0.2215], ["Si", 0.1667, 0.8333, 0.2215], ["Si", 0.0, 0.0, 0.2215], ["Si", 0.1667, 0.3333, 0.2215], ["Si", 0.3333, 0.6667, 0.2215], ["Si", 0.3333, 0.1667, 0.2215], ["Si", 0.5, 0.5, 0.2215], ["Si", 0.6667, 0.8333, 0.2215], ["Si", 0.5, 1.0, 0.2215], ["Si", 0.6667, 0.3333, 0.2215], ["Si", 0.8333, 0.6667, 0.2215], ["Si", 0.8333, 0.1667, 0.2215], ["C", 0.1667, 0.6667, 0.2354], ["C", 0.3333, 0.0, 0.2354], ["C", 0.1667, 0.1667, 0.2354], ["C", 0.3333, 0.5, 0.2354], ["C", 0.5, 0.8333, 0.2354], ["C", 0.5, 0.3333, 0.2354], ["C", 0.6667, 0.6667, 0.2354], ["C", 0.8333, 0.0, 0.2354], ["C", 0.6667, 0.1667, 0.2354], ["C", 0.8333, 0.5, 0.2354], ["C", 0.0, 0.8333, 0.2354], ["C", 0.0, 0.3333, 0.2354], ["H", 0.1667, 0.6667, 0.2589], ["H", 0.3333, 0.0, 0.2589], ["H", 0.1667, 0.1667, 0.2589], ["H", 0.3333, 0.5, 0.2589], ["H", 0.5, 0.8333, 0.2589], ["H", 0.5, 0.3333, 0.2589], ["H", 0.6667, 0.6667, 0.2589], ["H", 0.8333, 0.0, 0.2589], ["H", 0.6667, 0.1667, 0.2589], ["H", 0.8333, 0.5, 0.2589], ["H", 0.0, 0.8333, 0.2589], ["H", 0.0, 0.3333, 0.2589], ["O", 0.355, 0.6815, 0.6388], ["Sm", 0.205, 0.1773, 0.8718], ["O", 0.8253, 0.1774, 0.6414], ["Sm", 0.8605, 0.0982, 0.7072], ["O", 0.7538, 0.9462, 0.744], ["Al", 0.3674, 0.5292, 0.7712], ["O", 0.8167, 0.7961, 0.9103], ["O", 0.95, 0.2158, 0.8074], ["O", 0.6892, 0.3318, 0.9624], ["O", 0.2496, 0.7544, 0.9154], ["O", 0.8873, 0.9168, 0.6926], ["O", 0.1307, 0.6144, 0.6865], ["Sm", 0.7096, 0.7202, 0.7275], ["O", 0.7152, 0.1505, 0.8543], ["O", 0.1534, 0.8126, 0.6406], ["O", 0.0875, 0.9434, 0.8597], ["Sm", 0.8546, 0.8156, 0.8626], ["Sm", 0.6473, 0.4699, 0.6694], ["O", 0.1623, 0.6574, 0.8573], ["O", 0.0865, 0.5553, 0.7433], ["O", 0.317, 0.1667, 0.9628], ["Sm", 0.0249, 0.4461, 0.7865], ["O", 0.0408, 0.9159, 0.768], ["O", 0.2869, 0.4823, 0.7351], ["O", 0.6163, 0.0268, 0.6972], ["Sm", 0.9167, 0.0403, 0.7799], ["O", 0.8579, 0.6113, 0.8613], ["O", 0.3401, 0.105, 0.8933], ["Al", 0.6094, 0.9662, 0.8364], ["O", 0.9023, 0.3389, 0.9121], ["O", 0.2883, 0.204, 0.7203], ["O", 0.6396, 0.9371, 0.7999], ["O", 0.6815, 0.3285, 0.6384], ["Sm", 0.0397, 0.3801, 0.6627], ["Sm", 0.3562, 0.8633, 0.6741], ["Al", 0.4946, 0.6679, 0.6611], ["O", 0.4911, 0.0023, 0.9633], ["O", 0.4932, 0.5038, 0.9634], ["O", 0.8314, 0.6785, 0.6384], ["Sm", 0.4924, 0.1661, 0.9293], ["O", 0.1503, 0.8197, 0.9654], ["Al", 0.8112, 0.8203, 0.6592], ["Sm", 0.5525, 0.9664, 0.7436], ["O", 0.6802, 0.8463, 0.9615], ["O", 0.6134, 0.3826, 0.9054], ["O", 0.0294, 0.2042, 0.7475], ["O", 0.4966, 0.5162, 0.6397], ["Sm", 0.7051, 0.3777, 0.8634], ["O", 0.799, 0.3486, 0.7644], ["Al", 0.8414, 0.9192, 0.938], ["Sm", 0.6358, 0.581, 0.9266], ["Sm", 0.2273, 0.9629, 0.7396], ["O", 0.8724, 0.6103, 0.6882], ["O", 0.847, 0.1953, 0.9654], ["Sm", 0.3581, 0.6237, 0.8579], ["O", 0.4228, 0.4081, 0.7848], ["O", 0.5415, 0.6896, 0.7647], ["O", 0.9988, 0.658, 0.8044], ["Al", 0.4625, 0.4463, 0.823], ["O", 0.8011, 0.6262, 0.7595], ["O", 0.1345, 0.2123, 0.9148], ["O", 0.167, 0.3174, 0.6374], ["O", 0.4834, 0.6597, 0.9007], ["Al", 0.7091, 0.0372, 0.8876], ["O", 0.8154, 0.8109, 0.8055], ["O", 0.9737, 0.9729, 0.6387], ["O", 0.5932, 0.3897, 0.8246], ["O", 0.8403, 0.2966, 0.6916], ["O", 0.9879, 0.5213, 0.6368], ["Al", 0.9831, 0.2325, 0.9063], ["O", 0.9118, 0.4145, 0.8363], ["Al", 0.475, 0.2481, 0.7183], ["O", 0.3293, 0.8201, 0.733], ["O", 0.5175, 0.0202, 0.6408], ["Al", 0.9975, 0.6051, 0.8412], ["Al", 0.9055, 0.2493, 0.8415], ["O", 0.4088, 0.695, 0.6933], ["Sm", 0.6292, 0.3919, 0.7745], ["O", 0.0062, 0.5121, 0.9639], ["Al", 0.1614, 0.6807, 0.9484], ["Al", 0.187, 0.295, 0.7264], ["Sm", 0.88, 0.4734, 0.7233], ["Al", 0.2467, 0.6293, 0.7194], ["O", 0.5993, 0.4337, 0.7249], ["O", 0.3344, 0.3895, 0.8509], ["O", 0.5364, 0.6398, 0.8271], ["Sm", 0.4733, 0.8102, 0.9316], ["O", 0.837, 0.0543, 0.9145], ["O", 0.162, 0.3288, 0.9664], ["O", 0.0941, 0.2493, 0.6924], ["O", 0.0059, 0.2249, 0.8683], ["O", 0.2118, 0.9409, 0.6938], ["Sm", 0.2639, 0.8825, 0.8758], ["Al", 0.9243, 0.7483, 0.7856], ["Al", 0.8556, 0.3467, 0.9482], ["O", 0.3225, 0.1594, 0.6392], ["O", 0.4344, 0.8706, 0.8493], ["Al", 0.6294, 0.7638, 0.7988], ["O", 0.3085, 0.6676, 0.9653], ["O", 0.5575, 0.016, 0.9059], ["Sm", 0.158, 0.0924, 0.6708], ["O", 0.5465, 0.2338, 0.6853], ["O", 0.6466, 0.675, 0.6818], ["O", 0.7125, 0.9185, 0.8604], ["O", 0.4705, 0.1329, 0.7479], ["Al", 0.0181, 0.6613, 0.6629], ["O", 0.0005, 0.0159, 0.9626], ["Al", 0.6635, 0.1756, 0.6665], ["O", 0.6607, 0.823, 0.6393], ["O", 0.2532, 0.539, 0.7972], ["O", 0.8113, 0.6649, 0.9624], ["Al", 0.1673, 0.1845, 0.9507]]}, "structure_after_r2scan": {"lattice_angstrom": [[9.228, 5.328, 0.0], [-9.228, 5.328, 0.0], [0.0, 0.0, 45.469]], "sites_fractional": [["Si", 0.9994, 0.5088, 0.6028], ["Si", 0.1673, 0.8311, 0.6038], ["Si", 0.9957, 0.9946, 0.6019], ["Si", 0.1703, 0.3282, 0.6022], ["Si", 0.3373, 0.6672, 0.6026], ["Si", 0.3333, 0.1639, 0.6035], ["Si", 0.4986, 0.4986, 0.6028], ["Si", 0.6643, 0.8316, 0.6021], ["Si", 0.5049, 0.0007, 0.6026], ["Si", 0.6674, 0.3289, 0.6018], ["Si", 0.8317, 0.6676, 0.6021], ["Si", 0.8321, 0.1661, 0.6031], ["C", 0.1698, 0.6676, 0.5892], ["C", 0.3348, 0.9976, 0.5899], ["C", 0.1648, 0.1606, 0.5884], ["C", 0.3337, 0.4988, 0.5887], ["C", 0.5009, 0.8335, 0.5884], ["C", 0.5006, 0.3325, 0.5897], ["C", 0.6651, 0.6658, 0.5885], ["C", 0.8315, 0.9994, 0.5891], ["C", 0.668, 0.1655, 0.5879], ["C", 0.831, 0.5003, 0.5888], ["C", 0.0009, 0.8309, 0.5888], ["C", 0.0011, 0.3362, 0.5907], ["Si", 0.1676, 0.667, 0.5476], ["Si", 0.3333, 0.9991, 0.5479], ["Si", 0.1662, 0.1651, 0.5473], ["Si", 0.3334, 0.4999, 0.5474], ["Si", 0.5002, 0.8335, 0.5472], ["Si", 0.4999, 0.3333, 0.5477], ["Si", 0.6662, 0.6663, 0.5472], ["Si", 0.8326, 0.9999, 0.5474], ["Si", 0.6668, 0.1661, 0.547], ["Si", 0.8328, 0.5002, 0.5473], ["Si", 0.0006, 0.8329, 0.5474], ["Si", 0.0002, 0.3342, 0.5481], ["C", 0.1667, 0.5, 0.5336], ["C", 0.3333, 0.8333, 0.5336], ["C", 0.1667, 1.0, 0.5336], ["C", 0.3333, 0.3333, 0.5336], ["C", 0.5, 0.6667, 0.5336], ["C", 0.5, 0.1667, 0.5336], ["C", 0.6667, 0.5, 0.5336], ["C", 0.8333, 0.8333, 0.5336], ["C", 0.6667, 1.0, 0.5336], ["C", 0.8333, 0.3333, 0.5336], ["C", 0.0, 0.6667, 0.5336], ["C", 0.0, 0.1667, 0.5336], ["Si", 0.1667, 0.5, 0.492], ["Si", 0.3333, 0.8333, 0.492], ["Si", 0.1667, 1.0, 0.492], ["Si", 0.3333, 0.3333, 0.492], ["Si", 0.5, 0.6667, 0.492], ["Si", 0.5, 0.1667, 0.492], ["Si", 0.6667, 0.5, 0.492], ["Si", 0.8333, 0.8333, 0.492], ["Si", 0.6667, 1.0, 0.492], ["Si", 0.8333, 0.3333, 0.492], ["Si", 0.0, 0.6667, 0.492], ["Si", 0.0, 0.1667, 0.492], ["C", 0.1667, 0.6667, 0.4781], ["C", 0.3333, 0.0, 0.4781], ["C", 0.1667, 0.1667, 0.4781], ["C", 0.3333, 0.5, 0.4781], ["C", 0.5, 0.8333, 0.4781], ["C", 0.5, 0.3333, 0.4781], ["C", 0.6667, 0.6667, 0.4781], ["C", 0.8333, 0.0, 0.4781], ["C", 0.6667, 0.1667, 0.4781], ["C", 0.8333, 0.5, 0.4781], ["C", 0.0, 0.8333, 0.4781], ["C", 0.0, 0.3333, 0.4781], ["Si", 0.1667, 0.6667, 0.4366], ["Si", 0.3333, 0.0, 0.4366], ["Si", 0.1667, 0.1667, 0.4366], ["Si", 0.3333, 0.5, 0.4366], ["Si", 0.5, 0.8333, 0.4366], ["Si", 0.5, 0.3333, 0.4366], ["Si", 0.6667, 0.6667, 0.4366], ["Si", 0.8333, 0.0, 0.4366], ["Si", 0.6667, 0.1667, 0.4366], ["Si", 0.8333, 0.5, 0.4366], ["Si", 0.0, 0.8333, 0.4366], ["Si", 0.0, 0.3333, 0.4366], ["C", 1.0, 0.5, 0.4229], ["C", 0.1667, 0.8333, 0.4229], ["C", 0.0, 0.0, 0.4229], ["C", 0.1667, 0.3333, 0.4229], ["C", 0.3333, 0.6667, 0.4229], ["C", 0.3333, 0.1667, 0.4229], ["C", 0.5, 0.5, 0.4229], ["C", 0.6667, 0.8333, 0.4229], ["C", 0.5, 1.0, 0.4229], ["C", 0.6667, 0.3333, 0.4229], ["C", 0.8333, 0.6667, 0.4229], ["C", 0.8333, 0.1667, 0.4229], ["Si", 1.0, 0.5, 0.3812], ["Si", 0.1667, 0.8333, 0.3812], ["Si", 0.0, 0.0, 0.3812], ["Si", 0.1667, 0.3333, 0.3812], ["Si", 0.3333, 0.6667, 0.3812], ["Si", 0.3333, 0.1667, 0.3812], ["Si", 0.5, 0.5, 0.3812], ["Si", 0.6667, 0.8333, 0.3812], ["Si", 0.5, 1.0, 0.3812], ["Si", 0.6667, 0.3333, 0.3812], ["Si", 0.8333, 0.6667, 0.3812], ["Si", 0.8333, 0.1667, 0.3812], ["C", 0.1667, 0.6667, 0.3673], ["C", 0.3333, 0.0, 0.3673], ["C", 0.1667, 0.1667, 0.3673], ["C", 0.3333, 0.5, 0.3673], ["C", 0.5, 0.8333, 0.3673], ["C", 0.5, 0.3333, 0.3673], ["C", 0.6667, 0.6667, 0.3673], ["C", 0.8333, 0.0, 0.3673], ["C", 0.6667, 0.1667, 0.3673], ["C", 0.8333, 0.5, 0.3673], ["C", 0.0, 0.8333, 0.3673], ["C", 0.0, 0.3333, 0.3673], ["H", 0.1667, 0.6667, 0.3438], ["H", 0.3333, 0.0, 0.3438], ["H", 0.1667, 0.1667, 0.3438], ["H", 0.3333, 0.5, 0.3438], ["H", 0.5, 0.8333, 0.3438], ["H", 0.5, 0.3333, 0.3438], ["H", 0.6667, 0.6667, 0.3438], ["H", 0.8333, 0.0, 0.3438], ["H", 0.6667, 0.1667, 0.3438], ["H", 0.8333, 0.5, 0.3438], ["H", 0.0, 0.8333, 0.3438], ["H", 0.0, 0.3333, 0.3438], ["Si", 0.0019, 0.5044, 0.0013], ["Si", 0.1642, 0.8339, 0.0004], ["Si", 0.9985, 0.999, 0.0012], ["Si", 0.1661, 0.3358, 0.0013], ["Si", 0.3308, 0.6652, 0.0013], ["Si", 0.3324, 0.1658, 0.0], ["Si", 0.4979, 0.5003, 0.9996], ["Si", 0.6656, 0.8304, 1.0], ["Si", 0.4996, 0.998, 0.9989], ["Si", 0.6686, 0.3337, 0.9991], ["Si", 0.8305, 0.6721, 0.9986], ["Si", 0.8356, 0.1701, 1.0], ["C", 0.166, 0.6682, 0.0148], ["C", 0.3334, 0.0003, 0.0132], ["C", 0.166, 0.1662, 0.0141], ["C", 0.3326, 0.5005, 0.0144], ["C", 0.4999, 0.8324, 0.0134], ["C", 0.5005, 0.3324, 0.0126], ["C", 0.6646, 0.6658, 0.0143], ["C", 0.8324, 0.0008, 0.0132], ["C", 0.6664, 0.1664, 0.0132], ["C", 0.8331, 0.5034, 0.0125], ["C", 0.9985, 0.834, 0.014], ["C", 0.0002, 0.3368, 0.0145], ["Si", 0.1662, 0.6665, 0.0558], ["Si", 0.3335, 0.0002, 0.055], ["Si", 0.1666, 0.1662, 0.0556], ["Si", 0.3335, 0.5003, 0.0555], ["Si", 0.5002, 0.833, 0.0551], ["Si", 0.5004, 0.3329, 0.0548], ["Si", 0.6662, 0.6664, 0.0553], ["Si", 0.8329, 1.0, 0.0552], ["Si", 0.6663, 0.1664, 0.0549], ["Si", 0.833, 0.5008, 0.0549], ["Si", 0.9994, 0.8332, 0.0554], ["Si", 0.0, 0.3343, 0.0557], ["C", 0.1667, 0.5, 0.0691], ["C", 0.3333, 0.8333, 0.0691], ["C", 0.1667, 1.0, 0.0691], ["C", 0.3333, 0.3333, 0.0691], ["C", 0.5, 0.6667, 0.0691], ["C", 0.5, 0.1667, 0.0691], ["C", 0.6667, 0.5, 0.0691], ["C", 0.8333, 0.8333, 0.0691], ["C", 0.6667, 1.0, 0.0691], ["C", 0.8333, 0.3333, 0.0691], ["C", 0.0, 0.6667, 0.0691], ["C", 0.0, 0.1667, 0.0691], ["Si", 0.1667, 0.5, 0.1108], ["Si", 0.3333, 0.8333, 0.1108], ["Si", 0.1667, 1.0, 0.1108], ["Si", 0.3333, 0.3333, 0.1108], ["Si", 0.5, 0.6667, 0.1108], ["Si", 0.5, 0.1667, 0.1108], ["Si", 0.6667, 0.5, 0.1108], ["Si", 0.8333, 0.8333, 0.1108], ["Si", 0.6667, 1.0, 0.1108], ["Si", 0.8333, 0.3333, 0.1108], ["Si", 0.0, 0.6667, 0.1108], ["Si", 0.0, 0.1667, 0.1108], ["C", 0.1667, 0.6667, 0.1246], ["C", 0.3333, 0.0, 0.1246], ["C", 0.1667, 0.1667, 0.1246], ["C", 0.3333, 0.5, 0.1246], ["C", 0.5, 0.8333, 0.1246], ["C", 0.5, 0.3333, 0.1246], ["C", 0.6667, 0.6667, 0.1246], ["C", 0.8333, 0.0, 0.1246], ["C", 0.6667, 0.1667, 0.1246], ["C", 0.8333, 0.5, 0.1246], ["C", 0.0, 0.8333, 0.1246], ["C", 0.0, 0.3333, 0.1246], ["Si", 0.1667, 0.6667, 0.1661], ["Si", 0.3333, 0.0, 0.1661], ["Si", 0.1667, 0.1667, 0.1661], ["Si", 0.3333, 0.5, 0.1661], ["Si", 0.5, 0.8333, 0.1661], ["Si", 0.5, 0.3333, 0.1661], ["Si", 0.6667, 0.6667, 0.1661], ["Si", 0.8333, 0.0, 0.1661], ["Si", 0.6667, 0.1667, 0.1661], ["Si", 0.8333, 0.5, 0.1661], ["Si", 0.0, 0.8333, 0.1661], ["Si", 0.0, 0.3333, 0.1661], ["C", 1.0, 0.5, 0.1799], ["C", 0.1667, 0.8333, 0.1799], ["C", 0.0, 0.0, 0.1799], ["C", 0.1667, 0.3333, 0.1799], ["C", 0.3333, 0.6667, 0.1799], ["C", 0.3333, 0.1667, 0.1799], ["C", 0.5, 0.5, 0.1799], ["C", 0.6667, 0.8333, 0.1799], ["C", 0.5, 1.0, 0.1799], ["C", 0.6667, 0.3333, 0.1799], ["C", 0.8333, 0.6667, 0.1799], ["C", 0.8333, 0.1667, 0.1799], ["Si", 1.0, 0.5, 0.2215], ["Si", 0.1667, 0.8333, 0.2215], ["Si", 0.0, 0.0, 0.2215], ["Si", 0.1667, 0.3333, 0.2215], ["Si", 0.3333, 0.6667, 0.2215], ["Si", 0.3333, 0.1667, 0.2215], ["Si", 0.5, 0.5, 0.2215], ["Si", 0.6667, 0.8333, 0.2215], ["Si", 0.5, 1.0, 0.2215], ["Si", 0.6667, 0.3333, 0.2215], ["Si", 0.8333, 0.6667, 0.2215], ["Si", 0.8333, 0.1667, 0.2215], ["C", 0.1667, 0.6667, 0.2354], ["C", 0.3333, 0.0, 0.2354], ["C", 0.1667, 0.1667, 0.2354], ["C", 0.3333, 0.5, 0.2354], ["C", 0.5, 0.8333, 0.2354], ["C", 0.5, 0.3333, 0.2354], ["C", 0.6667, 0.6667, 0.2354], ["C", 0.8333, 0.0, 0.2354], ["C", 0.6667, 0.1667, 0.2354], ["C", 0.8333, 0.5, 0.2354], ["C", 0.0, 0.8333, 0.2354], ["C", 0.0, 0.3333, 0.2354], ["H", 0.1667, 0.6667, 0.2589], ["H", 0.3333, 0.0, 0.2589], ["H", 0.1667, 0.1667, 0.2589], ["H", 0.3333, 0.5, 0.2589], ["H", 0.5, 0.8333, 0.2589], ["H", 0.5, 0.3333, 0.2589], ["H", 0.6667, 0.6667, 0.2589], ["H", 0.8333, 0.0, 0.2589], ["H", 0.6667, 0.1667, 0.2589], ["H", 0.8333, 0.5, 0.2589], ["H", 0.0, 0.8333, 0.2589], ["H", 0.0, 0.3333, 0.2589], ["O", 0.3624, 0.6786, 0.6385], ["Sm", 0.1715, 0.1378, 0.8706], ["O", 0.8248, 0.1714, 0.6394], ["Sm", 0.8643, 0.091, 0.7117], ["O", 0.7858, 0.9241, 0.7474], ["Al", 0.3951, 0.4996, 0.7697], ["O", 0.815, 0.7602, 0.9098], ["O", 0.9979, 0.1717, 0.8161], ["O", 0.6879, 0.3354, 0.9622], ["O", 0.2566, 0.7487, 0.9149], ["O", 0.9011, 0.9134, 0.6919], ["O", 0.1276, 0.5883, 0.6895], ["Sm", 0.7635, 0.716, 0.7264], ["O", 0.7018, 0.1044, 0.8461], ["O", 0.1623, 0.8206, 0.6403], ["O", 0.0717, 0.9052, 0.8543], ["Sm", 0.8363, 0.7559, 0.8612], ["Sm", 0.66, 0.4665, 0.6701], ["O", 0.1565, 0.6056, 0.8583], ["O", 0.1033, 0.5108, 0.7435], ["O", 0.3154, 0.1612, 0.9629], ["Sm", 0.0519, 0.3889, 0.7855], ["O", 0.0307, 0.8515, 0.7645], ["O", 0.3116, 0.4557, 0.7345], ["O", 0.6196, 0.9675, 0.7031], ["Sm", 0.9459, 0.0008, 0.7837], ["O", 0.8567, 0.5554, 0.8599], ["O", 0.3126, 0.0684, 0.892], ["Al", 0.6025, 0.9204, 0.8354], ["O", 0.8804, 0.3114, 0.9125], ["O", 0.2968, 0.1669, 0.7189], ["O", 0.6527, 0.8916, 0.8004], ["O", 0.6745, 0.3159, 0.6379], ["Sm", 0.0403, 0.3705, 0.6623], ["Sm", 0.3922, 0.8642, 0.6765], ["Al", 0.4993, 0.6543, 0.6602], ["O", 0.4972, 0.9904, 0.9632], ["O", 0.4921, 0.4976, 0.9645], ["O", 0.8261, 0.6756, 0.6386], ["Sm", 0.4745, 0.1323, 0.9281], ["O", 0.1555, 0.8184, 0.965], ["Al", 0.8124, 0.8194, 0.6586], ["Sm", 0.5626, 0.9166, 0.7501], ["O", 0.6737, 0.828, 0.9636], ["O", 0.5964, 0.3459, 0.9041], ["O", 0.0669, 0.1911, 0.7535], ["O", 0.5014, 0.5084, 0.6394], ["Sm", 0.7002, 0.3171, 0.8653], ["O", 0.8129, 0.2765, 0.7607], ["Al", 0.8382, 0.8622, 0.9426], ["Sm", 0.62, 0.5452, 0.9252], ["Sm", 0.2311, 0.9211, 0.7393], ["O", 0.8874, 0.6201, 0.6915], ["O", 0.8514, 0.1958, 0.9643], ["Sm", 0.3584, 0.5832, 0.8553], ["O", 0.4406, 0.3719, 0.7831], ["O", 0.5644, 0.662, 0.7635], ["O", 0.0154, 0.6171, 0.8042], ["Al", 0.4668, 0.3986, 0.822], ["O", 0.8088, 0.5643, 0.7596], ["O", 0.1154, 0.1912, 0.9158], ["O", 0.1756, 0.3132, 0.6373], ["O", 0.4812, 0.6246, 0.8998], ["Al", 0.7297, 0.0086, 0.8858], ["O", 0.8243, 0.7581, 0.8043], ["O", 0.9711, 0.9707, 0.6379], ["O", 0.5848, 0.3272, 0.825], ["O", 0.8197, 0.2728, 0.6891], ["O", 0.9964, 0.5327, 0.6388], ["Al", 0.9463, 0.1872, 0.9155], ["O", 0.9165, 0.3648, 0.8326], ["Al", 0.484, 0.2031, 0.7167], ["O", 0.3356, 0.7829, 0.7339], ["O", 0.5313, 0.0098, 0.6385], ["Al", 0.9965, 0.5509, 0.8401], ["Al", 0.8933, 0.1972, 0.841], ["O", 0.4031, 0.6579, 0.6918], ["Sm", 0.6363, 0.3248, 0.7753], ["O", 0.0061, 0.5113, 0.9628], ["Al", 0.1696, 0.6802, 0.9483], ["Al", 0.2055, 0.269, 0.727], ["Sm", 0.8935, 0.4543, 0.7238], ["Al", 0.258, 0.5972, 0.719], ["O", 0.6171, 0.3854, 0.7203], ["O", 0.3282, 0.344, 0.8479], ["O", 0.5579, 0.5935, 0.8272], ["Sm", 0.4913, 0.8013, 0.9301], ["O", 0.8113, 0.9993, 0.9201], ["O", 0.1603, 0.3213, 0.966], ["O", 0.1016, 0.235, 0.6948], ["O", 0.9256, 0.1486, 0.8756], ["O", 0.1751, 0.8677, 0.6933], ["Sm", 0.2564, 0.8491, 0.8715], ["Al", 0.9275, 0.6905, 0.7855], ["Al", 0.8507, 0.3456, 0.9483], ["O", 0.3316, 0.1592, 0.6387], ["O", 0.4217, 0.8267, 0.8432], ["Al", 0.643, 0.719, 0.7987], ["O", 0.313, 0.6647, 0.9653], ["O", 0.5712, 0.0074, 0.8998], ["Sm", 0.1602, 0.0671, 0.6707], ["O", 0.5139, 0.1416, 0.6841], ["O", 0.656, 0.6735, 0.6822], ["O", 0.6965, 0.8695, 0.8605], ["O", 0.479, 0.0995, 0.7489], ["Al", 0.0531, 0.686, 0.6692], ["O", 0.0014, 0.0041, 0.9636], ["Al", 0.6692, 0.1678, 0.661], ["O", 0.6602, 0.8179, 0.6391], ["O", 0.288, 0.5137, 0.7971], ["O", 0.8255, 0.696, 0.9632], ["Al", 0.1624, 0.1733, 0.9513]]}, "definitions": "The barrier for holes is the channel's valence edge less the insulator's, and that for electrons is the insulator's conduction edge less the channel's. By our own rule, the glass's valence edge passes over one filled level for every 20 anions, which in oxides usually puts it 0.2 to 0.7 eV under the highest, and with nitrogen can put it further. Its conduction edge passes over up to as many empty levels that are spread over fewer than ten atoms.", "run_times": ["r²SCAN and HSE06 on the channel's crystal in our DFT code (8 atoms): 8 s on 16 vCPUs (Intel Xeon).", "melt, quench and vibrations of the glass with PET-MAD, 6 runs (105 atoms): 2,243 to 2,611 s each on 4 vCPUs (AMD EPYC).", "r²SCAN relaxation of the glass in our DFT code, 6 runs (105 atoms): 200 to 678 s each on 16 vCPUs (AMD EPYC, Intel Xeon).", "levels of the glass in our DFT code, once with HSE06 and twice with dielectric-dependent PBE0, 6 runs (105 atoms): 163 to 250 s each on 16 vCPUs (AMD EPYC).", "melt and quench of the insulator on the channel with PET-MAD, 10 runs (280 atoms): 1,163 to 2,334 s each on 16 vCPUs (AMD EPYC).", "r²SCAN relaxation of the stack in our DFT code, 10 runs (376 atoms): 213 to 348 s each on 16 vCPUs (AMD EPYC)."]}